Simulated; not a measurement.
{"formula": "Ca3SeO6", "space_group": "R-3", "property": "infrared spectrum", "method": {"name": "r²SCAN, from the harmonic vibrations at Γ and the Born charges", "program": "dft", "known_error": "In our tests of r²SCAN on 200 measured infrared and Raman lines of 41 crystals, half of the frequencies were within 1.6% and nine in ten within 7%, soft ones worst, but no intensity was compared with a measurement."}, "notes": ["By symmetry, the optical modes are 9Ag + 9Eg, seen in Raman spectra alone; and 10Au + 10Eu, seen in infrared spectra alone.", "Only a few kinds of bond are examined in naming a mode's motion, so it may also stretch others.", "The lines are at their harmonic, transverse frequencies. Stability away from Γ wasn't calculated. Intensities are areas, averaged over directions and for a mole of the formula as it's written. A relative one has the largest as 100, and is null where symmetry forbids the line. Brackets give the direction of the field that is absorbed. Only the main shares of the kinetic energy are given.", "The remaining notes are on the crystal's structure and ground state.", "The gap in r²SCAN is typically 20 to 30% too narrow, by our tests."], "structure": {"cell": {"a": 9.181, "c": 10.778}, "sites": [["Ca", "18f", 0.0391, 0.2689, 0.2072], ["Se", "3a", 0, 0, 0], ["Se", "3b", 0, 0, 0.5], ["O", "18f", 0.026, 0.1716, 0.9016], ["O", "18f", 0.0264, 0.1768, 0.4063]], "relaxed_in": "r²SCAN", "starting_structure": "a calculated one from the Alexandria database"}, "values": {"infrared_active_lines": 20, "strongest_line_cm-1": 458, "its_intensity_km_per_mol": 2507, "total_intensity_km_per_mol": 6805, "highest_polar_longitudinal_frequency_cm-1": 697, "lines": [{"frequency_cm-1": 145, "symmetry": "Au (∥ c)", "relative_intensity": 0, "raman_active": false, "kinetic_energy": "Se 39%, Ca 33%, O 28%", "motion": "shifts SeO₆ groups"}, {"frequency_cm-1": 153, "symmetry": "Eu (⊥ c)", "relative_intensity": 0, "raman_active": false, "kinetic_energy": "Ca 47%, Se 32%, O 22%"}, {"frequency_cm-1": 186, "symmetry": "Eu (⊥ c)", "relative_intensity": 2, "raman_active": false, "kinetic_energy": "Ca 63%, Se 19%, O 18%"}, {"frequency_cm-1": 190, "symmetry": "Ag", "relative_intensity": null, "raman_active": true, "kinetic_energy": "Ca 73%, O 27%"}, {"frequency_cm-1": 193, "symmetry": "Eg", "relative_intensity": null, "raman_active": true, "kinetic_energy": "Ca 79%, O 21%"}, {"frequency_cm-1": 202, "symmetry": "Ag", "relative_intensity": null, "raman_active": true, "kinetic_energy": "Ca 79%, O 21%"}, {"frequency_cm-1": 213, "symmetry": "Au (∥ c)", "relative_intensity": 0, "raman_active": false, "kinetic_energy": "Ca 75%"}, {"frequency_cm-1": 220, "symmetry": "Eg", "relative_intensity": null, "raman_active": true, "kinetic_energy": "O 76%, Ca 24%", "motion": "turns SeO₆ groups"}, {"frequency_cm-1": 227, "symmetry": "Ag", "relative_intensity": null, "raman_active": true, "kinetic_energy": "Ca 54%, O 46%"}, {"frequency_cm-1": 232, "symmetry": "Eg", "relative_intensity": null, "raman_active": true, "kinetic_energy": "O 62%, Ca 38%", "motion": "turns SeO₆ groups"}, {"frequency_cm-1": 255, "symmetry": "Au (∥ c)", "relative_intensity": 13, "raman_active": false, "kinetic_energy": "Ca 54%, Se 31%"}, {"frequency_cm-1": 259, "symmetry": "Eg", "relative_intensity": null, "raman_active": true, "kinetic_energy": "Ca 60%, O 40%"}, {"frequency_cm-1": 265, "symmetry": "Eu (⊥ c)", "relative_intensity": 22, "raman_active": false, "kinetic_energy": "Ca 67%, O 28%"}, {"frequency_cm-1": 287, "symmetry": "Eu (⊥ c)", "relative_intensity": 24, "raman_active": false, "kinetic_energy": "Ca 56%, Se 24%, O 20%"}, {"frequency_cm-1": 291, "symmetry": "Ag", "relative_intensity": null, "raman_active": true, "kinetic_energy": "O 77%, Ca 23%", "motion": "turns SeO₆ groups"}, {"frequency_cm-1": 291, "symmetry": "Au (∥ c)", "relative_intensity": 11, "raman_active": false, "kinetic_energy": "Ca 78%, O 21%"}, {"frequency_cm-1": 316, "symmetry": "Eg", "relative_intensity": null, "raman_active": true, "kinetic_energy": "Ca 93%"}, {"frequency_cm-1": 333, "symmetry": "Ag", "relative_intensity": null, "raman_active": true, "kinetic_energy": "Ca 64%, O 36%"}, {"frequency_cm-1": 360, "symmetry": "Eu (⊥ c)", "relative_intensity": 4, "raman_active": false, "kinetic_energy": "O 90%", "motion": "bends SeO₆ groups"}, {"frequency_cm-1": 381, "symmetry": "Eu (⊥ c)", "relative_intensity": 0, "raman_active": false, "kinetic_energy": "O 88%", "motion": "bends SeO₆ groups"}, {"frequency_cm-1": 382, "symmetry": "Au (∥ c)", "relative_intensity": 0, "raman_active": false, "kinetic_energy": "O 95%", "motion": "bends SeO₆ groups"}, {"frequency_cm-1": 404, "symmetry": "Au (∥ c)", "relative_intensity": 2, "raman_active": false, "kinetic_energy": "O 92%", "motion": "bends SeO₆ groups"}, {"frequency_cm-1": 458, "symmetry": "Eu (⊥ c)", "relative_intensity": 100, "raman_active": false, "kinetic_energy": "Se 49%, O 47%", "motion": "bends SeO₆ groups"}, {"frequency_cm-1": 459, "symmetry": "Au (∥ c)", "relative_intensity": 39, "raman_active": false, "kinetic_energy": "Se 48%, O 47%", "motion": "bends SeO₆ groups"}, {"frequency_cm-1": 472, "symmetry": "Ag", "relative_intensity": null, "raman_active": true, "kinetic_energy": "O 98%", "motion": "bends SeO₆ groups"}, {"frequency_cm-1": 472, "symmetry": "Eg", "relative_intensity": null, "raman_active": true, "kinetic_energy": "O 98%", "motion": "bends SeO₆ groups"}, {"frequency_cm-1": 483, "symmetry": "Ag", "relative_intensity": null, "raman_active": true, "kinetic_energy": "O 97%", "motion": "bends SeO₆ groups"}, {"frequency_cm-1": 508, "symmetry": "Eu (⊥ c)", "relative_intensity": 9, "raman_active": false, "kinetic_energy": "O 63%, Se 35%", "motion": "bends SeO₆ groups"}, {"frequency_cm-1": 512, "symmetry": "Eg", "relative_intensity": null, "raman_active": true, "kinetic_energy": "O 98%", "motion": "bends SeO₆ groups"}, {"frequency_cm-1": 513, "symmetry": "Au (∥ c)", "relative_intensity": 0, "raman_active": false, "kinetic_energy": "O 69%, Se 26%", "motion": "bends SeO₆ groups"}, {"frequency_cm-1": 531, "symmetry": "Au (∥ c)", "relative_intensity": 12, "raman_active": false, "kinetic_energy": "O 88%", "motion": "stretches Se–O antisymmetrically"}, {"frequency_cm-1": 539, "symmetry": "Eg", "relative_intensity": null, "raman_active": true, "kinetic_energy": "O 99%", "motion": "stretches Se–O antisymmetrically"}, {"frequency_cm-1": 583, "symmetry": "Eu (⊥ c)", "relative_intensity": 18, "raman_active": false, "kinetic_energy": "O 97%", "motion": "stretches Se–O antisymmetrically"}, {"frequency_cm-1": 597, "symmetry": "Eg", "relative_intensity": null, "raman_active": true, "kinetic_energy": "O 99%", "motion": "stretches Se–O antisymmetrically"}, {"frequency_cm-1": 603, "symmetry": "Eu (⊥ c)", "relative_intensity": 4, "raman_active": false, "kinetic_energy": "O 96%"}, {"frequency_cm-1": 604, "symmetry": "Au (∥ c)", "relative_intensity": 9, "raman_active": false, "kinetic_energy": "O 98%", "motion": "stretches Se–O antisymmetrically"}, {"frequency_cm-1": 690, "symmetry": "Ag", "relative_intensity": null, "raman_active": true, "kinetic_energy": "O 99%", "motion": "stretches Se–O symmetrically"}, {"frequency_cm-1": 701, "symmetry": "Ag", "relative_intensity": null, "raman_active": true, "kinetic_energy": "O 98%", "motion": "stretches Se–O symmetrically"}]}, "ground_state": {"method": "r²SCAN", "program": "dft", "energy_above_hull_meV_per_atom": 28, "magnetic_order": "none"}, "notes_on_the_results": {"notes": ["The Born charges, as means over directions and each element's atoms, are 2.38 for Ca, 4.83 for Se and −2.00 for O. A line's dipole needn't follow from the mean Born charges, since their principal values run from −2.76 to −1.52 for O.", "The remaining notes are on the crystal's structure and ground state.", "Another structure of this formula, one built by analogy with a form of Ca₃TeO₆, in space group P2_1/c, lies 18 meV per atom below the crystal."]}, "run_times": {"this_property": ["r²SCAN DFPT Γ-point phonons, permittivity and Born charges with their ground state (20 atoms, 54 k-points, further k-points of its own for the field's response): 35 s on 16 vCPUs (AMD EPYC)."]}}